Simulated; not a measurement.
{"formula": "V5Ge3", "space_group": "I4/mcm", "property": "relaxed structure and ground state", "method": {"name": "B3LYP", "program": "dft", "in_general": "The crystal is relaxed with density functional theory in a plane-wave PAW code, using B3LYP, a hybrid functional that was fitted to molecules, with a fifth of exact exchange, with spin. DFT starts from a learned potential's guess (PET-MAD or PET-OMat) where that lies near the starting structure, and from the starting structure too where the guess goes far. A few collinear magnetic orders are tried wherever a moment survives, and the relaxation keeps the starting symmetry unless such an order lowers it. All this is at 0 K, for perfectly ordered crystals, without zero-point energy, spin–orbit coupling, a Hubbard U or long-range dispersion forces. Here r²SCAN relaxes each crystal first and searches its magnetic orders. B3LYP then relaxes it again on a coarser k-mesh, and its energy is corrected to the usual mesh by the change that r²SCAN shows between the two. In HSE06, where we tested it, that leaves an error of about 2 meV per atom in an insulator, and up to 20 in a metal. Where both functionals give a crystal no moments and a gap of over 0.15 eV, and r²SCAN shows that the coarser mesh displaces its structure, that is corrected in the same way."}, "caution": "Some of these results are doubtful; see the notes after them.", "structure": {"cell": {"a": 9.784, "c": 4.897}, "sites": [["V", "4b", 0, 0.5, 0.25], ["V", "16k", 0.0774, 0.2276, 0], ["Ge", "4a", 0, 0, 0.25], ["Ge", "8h", 0.163, 0.663, 0]], "relaxed_in": "B3LYP", "starting_structure": "a calculated one from the Materials Project", "before_relaxation": {"space_group": "I4/mcm", "cell": {"a": 9.576, "c": 4.853}, "sites": [["V", "4b", 0, 0.5, 0.25], ["V", "16k", 0.0749, 0.2286, 0], ["Ge", "4a", 0, 0, 0.25], ["Ge", "8h", 0.1664, 0.6664, 0]]}}, "values": {"volume_Å3_per_atom": 14.65, "density_g_per_cm3": 6.7, "band_gap_eV": 0.0, "magnetic_order": "antiferromagnetic", "net_spin_moment_μB_per_formula_unit": 0.0, "largest_atomic_spin_moment_μB": 1.77}, "notes_on_the_results": {"notes": ["Relaxed V₅Ge₃: space group I4/mcm, 16 atoms in the primitive cell, 14.65 Å³ per atom, 6.70 g/cm³", "Neighbours: V1 has 10 V (2 at 2.45 and 8 at 3.03 Å) and 4 Ge at 2.57 Å. V2 has 6 Ge at 2.58 to 2.80 Å and 9 V at 2.70 to 3.33 Å. Ge1 has 2 Ge at 2.45 Å and 8 V at 2.65 Å. Ge2 has 10 V at 2.57 to 2.80 Å.", "Formation energy: −0.389 eV per atom, from bcc V (space group Im-3m) and Ge (space group Fd-3m).", "Magnetism: antiferromagnetic, with no net moment. Spins are opposed in all of the V2–V2 pairs at 2.70 Å and in all at 2.88 Å. The moments within atomic spheres, whose radii are about 0.4 of each atom's shortest bond and so grow with it, are V2 ±1.77 μB. This order is the lowest that a search in r²SCAN found from eight collinear starts. B3LYP didn't give both parallel and opposed spins in states that can be compared, so no energy between orders is given. In r²SCAN itself, the best order with opposed spins lies 20 meV per magnetic atom below parallel spins.", "B3LYP began from r²SCAN's result, and ran on a coarser k-mesh. r²SCAN makes this crystal a metal, unlike B3LYP, so it can't correct the energy for that mesh, which may leave it off by a few meV per atom.", "r²SCAN had relaxed the crystal to 13.85 Å³ per atom.", "Band gap (B3LYP): none, or under 0.05 eV. The band edges aren't followed once the gap has closed, so how far the bands overlap or have crossed is unknown."]}, "run_times": {"this_calculation": ["r²SCAN single point, 11 runs: from 10 s (16 atoms, 45 k-points, spin-polarised) to 4.4 min (32 atoms, 80 k-points, spin-polarised, light settings) on 4 vCPUs, summing to 11 min.", "r²SCAN single point, 2 runs (16 atoms, spin-polarised): 20 s (160 k-points, light settings) and 26 s (360 k-points) on 16 vCPUs.", "r²SCAN relaxation (16 atoms, 160 k-points, 6 steps): 23 s on 4 vCPUs (Intel Xeon Platinum 8488C).", "r²SCAN relaxation (16 atoms, 160 k-points, spin-polarised, 6 steps): 21 s on 16 vCPUs (Intel Xeon).", "B3LYP single point (16 atoms, 81 k-points, spin-polarised): 2.0 min on 32 vCPUs (Intel Xeon).", "B3LYP single point (16 atoms, 81 k-points, spin-polarised): 2.0 min on 16 vCPUs (AMD EPYC).", "B3LYP single point (16 atoms, 81 k-points, spin-polarised): 9.7 min on 32 vCPUs (AMD EPYC).", "B3LYP single point, 2 runs (16 atoms, 81 k-points): 2.6 min and 11 min (spin-polarised) on 16 vCPUs.", "B3LYP relaxation (16 atoms, 81 k-points, spin-polarised, 7 steps): 13 min on 32 vCPUs (Intel Xeon).", "r²SCAN single point with band energies (16 atoms, 360 k-points, bands at 166 k-points, spin-polarised): 51 s on 16 vCPUs (AMD EPYC).", "B3LYP single point with band energies (16 atoms, 81 k-points, bands at 9 k-points, spin-polarised): 3.8 min on 16 vCPUs (AMD EPYC).", "Together these used 19 vCPU-hours."]}}